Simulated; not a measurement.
{"formula": "Mg2SnGeN4", "space_group": "Pmn2_1", "property": "vacancy", "of": {"defect": "Mg vacancy", "charge": 0}, "method": {"name": "r²SCAN supercell, relaxed in a fixed cell", "program": "dft", "known_error": "In 25 pure metals the vacancy's energy was 0.3 eV from the measured one on average and up to 1.1 eV off, and five vacancies other than O's in compounds with a gap were 0.2 to 1.1 eV too low; no alloy or metallic compound was checked, and of magnetic compounds only two oxides, whose O vacancies were 0.3 and 0.9 eV too high."}, "notes": ["It is in a supercell of 64 atoms that repeats every 10.3 Å.", "In the compound the chemical potential of Mg is at most its element's, and wherever it is lower, the vacancy costs less by as much.", "Only the neutral defect was calculated, though in a crystal with a gap a charged one may cost less.", "The values leave out spin–orbit coupling.", "The remaining notes are on the crystal's structure and ground state.", "The gap in r²SCAN is typically 20 to 30% too narrow, by our tests."], "caution": "Some of these results are doubtful; see the notes after them.", "values": {"formation_energy_with_its_atom_put_in_its_element_eV": 6.94, "the_same_with_no_atom_moved_eV": 7.36, "element_as": "hcp Mg (space group P6_3/mmc)", "change_of_net_moment_muB": 2.0}, "structure": {"cell": {"a": 6.532, "b": 5.856, "c": 5.329}, "sites": [["Mg", "4b", 0.249, 0.1658, 0], ["Sn", "2a", 0, 0.3462, 0.4962], ["Ge", "2a", 0, 0.6665, 0.9935], ["N", "2a", 0, 0.364, 0.1066], ["N", "2a", 0, 0.6693, 0.6445], ["N", "4b", 0.2337, 0.824, 0.1063]], "relaxed_in": "r²SCAN", "starting_structure": "a calculated one from the Alexandria database"}, "ground_state": {"method": "r²SCAN", "program": "dft", "energy_above_hull_meV_per_atom": 19, "magnetic_order": "none"}, "notes_on_the_results": {"notes": ["Relaxing moves the nearest atoms: 4 N by 0.05 to 0.24 Å outwards.", "The crystal's gap in r²SCAN is 1.95 eV, and the vacancy leaves 1.0 electrons in it, about 0.4 eV above the valence band, and 2.0 empty states in it, about 0.9 eV above the valence band. Further filled levels lie up to about 0.2 eV above the valence band.", "Many real oxides, nitrides and halides trap a hole on one or two anions beside a cation's vacancy, and a functional without exact exchange tends to spread it. So such a vacancy's empty levels may lie much deeper in the gap, and nothing here shows that it is a shallow acceptor.", "A learned potential (PET-OMat) gave DFT its first guess, and found no other low minimum by pushing the atoms around this vacancy. Four further starting structures for DFT had a new bond between two of the vacancy's anions. Those gave no clearly lower form. Also relaxed: the same site from a starting structure with bonded anions, 1.14 eV higher (its largest move is N's 0.91 Å, its shortest new contact is N–N at 1.60 Å and its highest filled level lies about 0.6 eV above the valence band); the same site from a starting structure with bonded anions, 1.50 eV higher (its largest move is N's 1.91 Å, its shortest new contact is N–N at 1.19 Å and its highest filled level lies about 1.1 eV above the valence band); the same site from a starting structure with bonded anions, 1.72 eV higher (its largest move is N's 2.12 Å, its shortest new contact is N–N at 1.21 Å and its highest filled level lies about 1.1 eV above the valence band)."]}, "run_times": {"this_property": ["The learned potential PET-OMat, relaxations of a supercell with a vacancy (63 atoms, 1 defect position): 29 s on 16 vCPUs (Intel Xeon).", "r²SCAN relaxation in a fixed cell, 8 runs (2×2×2 k-mesh): from 21 s (64 atoms, 5 steps) to 1.7 min (63 atoms, spin-polarised, 10 steps) on 16 vCPUs (AMD EPYC), summing to 7.1 min.", "r²SCAN single point, 17 runs (63 atoms, spin-polarised): from 23 s (2×2×2 k-mesh) to 70 s (3×3×3 k-mesh) on 16 vCPUs (AMD EPYC), summing to 10 min.", "r²SCAN single point, 2 runs (16 atoms): 6 s (32 k-points) and 19 s (108 k-points) on 4 vCPUs (Intel Xeon 6975P-C).", "Together these used 4.8 vCPU-hours.", "Its runs, timed or not, include those on the perfect crystal, but not any shared ones behind its element's energy."]}}